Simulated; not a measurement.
{"formula": "GdAgO2", "space_group": "P6_3/mmc", "property": "band gap", "method": {"name": "HSE06, without phonons or spin–orbit coupling", "program": "dft", "known_error": "In our tests on 80 compounds of Cu or Ag, HSE06 missed the measured gap by 0.35 eV on average, and was usually too narrow."}, "notes": ["Whether the gap is direct is judged in the zone of the magnetic cell, which is twice as large as the crystal's primitive cell and folds its bands.", "HSE06 with spin–orbit coupling isn't set up here for magnets.", "The remaining notes are on the crystal's structure and ground state.", "r²SCAN can choose the wrong magnetic order, or give one to a crystal that really has none."], "values": {"band_gap_eV": 3.85, "gap_type": "direct", "least_direct_gap_eV": 3.85, "band_gap_with_spin_orbit_eV": null}, "structure": {"cell": {"a": 3.58, "c": 12.41}, "sites": [["Ag", "2c", "1/3", "2/3", 0.25], ["Gd", "2a", 0, 0, 0], ["O", "4f", "1/3", "2/3", 0.0845]], "relaxed_in": "r²SCAN", "starting_structure": "a calculated one from the Open Quantum Materials Database"}, "ground_state": {"method": "r²SCAN", "program": "dft", "energy_above_hull_meV_per_atom": 4, "band_gap_eV": 2.9, "magnetic_order": "antiferromagnetic"}, "run_times": {"this_property": ["HSE06 single point with band energies (16 atoms, 24 k-points, bands at 6 k-points, spin-polarised): 79 s on 16 vCPUs (Intel Xeon)."]}}